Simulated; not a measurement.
{"material": "bilayer CrAgP₂S₆", "family": "van der Waals bilayers", "design": {"layer": "CrAgP2S6"}, "joint": "bilayer CrAgP₂S₆", "method": "Two layers in vacuum, at 0 K, with their atoms and lattice relaxed in r²SCAN+rVV10 (PAW, 500 eV, and 700 eV for the lattice). They are also pressed up to 1.2 Å closer and relaxed again, and the lower minimum is kept. Stiffnesses are those between the layers' centres of mass, with each plane of atoms free to move as a whole, and that for shear is the mean of two directions. The parted layers keep the joint's lattice. Where a crystal has two unlike gaps that alternate, only one is calculated. What is given for one layer is the bottom one's, and the top one may differ. A gap under 0.05 eV is given as 0. None is given unless r²SCAN+rVV10's runs agree in each atom's moment and in the direct gap at the zone's centre, and HSE06 keeps the atoms' spins. The starting order of the spins was picked from collinear starts in one layer, in its own cell and three cells of twice the area, by single points in r²SCAN+rVV10. It needn't be the lowest, or the real crystal's. Another order replaces parallel spins, and a larger cell the layer's own, only if it is over 10 meV lower for each magnetic atom. No other spin state of the atoms, noncollinear order, order between the layers, stacking or charge-density wave is sought. The band gaps weren't checked against measurements.", "check_against_measurements": {"summary": "Against the shear modes of few-layer graphene, hBN and 18 stacks of chalcogenides, measured by Raman scattering or pump and probe, the mean shear stiffness was 38% off in a change between two of them, and it met the check's bar only without Bi₂Te₃ (Zhao et al., 2014), which had been set aside beforehand. It was too low in every case, and by 26 to 62% in the tellurides, among them MnBi₂Te₄ (Bartram et al., 2022), the only magnet or ternary, and one crystal's softer direction was threefold off (Froehlicher et al., 2017). Against breathing modes the normal stiffness was too low in 17 of 20 crystals, and most of its error is from Bi₂Te₃ and MnBi₂Te₄, whose measurements others contradict. The gap was 0.15 Å wider on average than 26 bulk crystals' (Crystallography Open Database), or 0.08 Å without the four whose outermost atoms are pnictogens. The work of separation missed its bar, and at 0.19 J/m² off in a change did no better than predicting none.", "properties": {"shear stiffness": {"bar": "met", "least_change_taken_as_resolved": "40%"}, "normal stiffness": {"bar": "missed, with an error in a change of 76% on all 20 crystals, against a bar of 28%, and 104% for predicting no change", "least_change_taken_as_resolved": "80%"}, "gap between the layers": {"bar": "missed, with an error in a change of 0.33 Å, against a bar of 0.15, and 0.64 for predicting no change", "least_change_taken_as_resolved": "0.35 Å"}}, "failed": {"work of separation": "an error in a change of 0.19 J/m², against a bar of 0.10 and 0.19 for predicting no change"}}, "caution": "Some of these results are doubtful; see the notes after them.", "start": "The layers began as they lie in a measured crystal, of space group 13 (the Crystallography Open Database's entry 3000295; Selter et al., Crystals, 2021). Their gap began at 2.85 Å. Once relaxed, they were pressed 1.2 Å closer and relaxed again, which led to the same energy, within 0.002 J/m².", "spins": "In one layer as it began, parallel spins gave a lower energy than none, in r²SCAN+rVV10. Each layer of the joint began with 1 of its 2 magnetic atoms reversed. In the relaxed bilayer the magnetic atoms' moments, by Hirshfeld's division, have sizes of 2.81 μB on Cr. The cell's net moment is 0.00 μB.", "k_mesh": [9, 5], "values": {"normal_stiffness_GPa_per_nm": 48.2, "breathing_mode_per_cm": 34.6, "breathing_mode_share_of_rigid_motion": 0.96, "shear_stiffness_GPa_per_nm": 12.5, "shear_modes_per_cm": [14.8, 20.4], "gap_between_outermost_nuclei_angstrom": 2.829, "nearest_atoms": "S–S", "nearest_distance_angstrom": 3.61, "work_of_separation_J_per_m2": 0.254, "rigid_pull_angstrom_and_J_per_m2": [[-0.359, 0.0518], [-0.179, 0.0106], [0.001, 0.0], [0.181, 0.0073], [0.361, 0.0242], [0.541, 0.0454], [0.721, 0.0676], [0.901, 0.089], [1.081, 0.1088]], "one_layer_as_it_lies_in_the_joint": {"method": "HSE06 without spin–orbit coupling", "band_gap_eV": 2.49}, "bilayer": {"method": "HSE06 without spin–orbit coupling", "band_gap_eV": 2.39}}, "structure_before_relaxing": {"lattice_angstrom": [[5.883, 0.0, 0.0], [0.0, 10.621, 0.0], [0.0, 0.0, 25.92]], "symbols": ["Ag", "Ag", "S", "S", "S", "Cr", "P", "S", "S", "S", "P", "S", "P", "P", "Cr", "S", "S", "S", "S", "S", "Ag", "Ag", "S", "S", "S", "Cr", "P", "S", "S", "S", "P", "S", "P", "P", "Cr", "S", "S", "S", "S", "S"], "positions_angstrom": [[4.412, 9.946, 9.719], [1.471, 0.676, 9.719], [5.325, 7.763, 11.233], [5.23, 1.118, 11.535], [2.288, 9.503, 11.535], [4.412, 6.129, 9.719], [4.385, 2.691, 10.794], [0.653, 9.503, 7.902], [3.499, 7.763, 8.204], [3.595, 1.118, 7.902], [4.44, 2.691, 8.643], [0.558, 2.858, 8.204], [1.498, 7.93, 8.643], [1.443, 7.93, 10.794], [1.471, 4.492, 9.719], [2.384, 2.858, 11.233], [0.474, 6.125, 8.315], [5.409, 4.496, 11.122], [2.467, 6.125, 11.122], [3.416, 4.496, 8.315], [2.549, 9.946, 16.201], [5.49, 0.676, 16.201], [3.462, 7.763, 17.716], [3.366, 1.118, 18.018], [0.424, 9.503, 18.018], [2.549, 6.129, 16.201], [2.521, 2.691, 17.277], [4.673, 9.503, 14.385], [1.636, 7.763, 14.687], [1.731, 1.118, 14.385], [2.576, 2.691, 15.126], [4.577, 2.858, 14.687], [5.517, 7.93, 15.126], [5.463, 7.93, 17.277], [5.49, 4.492, 16.201], [0.52, 2.858, 17.716], [4.493, 6.125, 14.798], [3.545, 4.496, 17.605], [0.604, 6.125, 17.605], [1.552, 4.496, 14.798]], "layer": [0, 0, 0, 0, 0, 0, 0, 0, 0, 0, 0, 0, 0, 0, 0, 0, 0, 0, 0, 0, 1, 1, 1, 1, 1, 1, 1, 1, 1, 1, 1, 1, 1, 1, 1, 1, 1, 1, 1, 1], "starting_moments_muB": [0.0, 0.0, 0.0, 0.0, 0.0, 3.0, 0.0, 0.0, 0.0, 0.0, 0.0, 0.0, 0.0, 0.0, -3.0, 0.0, 0.0, 0.0, 0.0, 0.0, 0.0, 0.0, 0.0, 0.0, 0.0, 3.0, 0.0, 0.0, 0.0, 0.0, 0.0, 0.0, 0.0, 0.0, -3.0, 0.0, 0.0, 0.0, 0.0, 0.0]}, "structure": {"lattice_angstrom": [[5.8836, 0.0, 0.0], [0.0, 10.5809, 0.0], [0.0, 0.0, 25.92]], "symbols": ["Ag", "Ag", "S", "S", "S", "Cr", "P", "S", "S", "S", "P", "S", "P", "P", "Cr", "S", "S", "S", "S", "S", "Ag", "Ag", "S", "S", "S", "Cr", "P", "S", "S", "S", "P", "S", "P", "P", "Cr", "S", "S", "S", "S", "S"], "positions_angstrom": [[4.407, 9.923, 9.687], [1.466, 0.658, 9.687], [5.341, 7.735, 11.246], [5.246, 1.083, 11.545], [2.304, 9.498, 11.545], [4.41, 6.126, 9.701], [4.371, 2.676, 10.797], [0.621, 9.473, 7.815], [3.478, 7.74, 8.151], [3.563, 1.108, 7.815], [4.445, 2.682, 8.591], [0.536, 2.841, 8.151], [1.503, 7.899, 8.591], [1.429, 7.905, 10.797], [1.468, 4.455, 9.701], [2.399, 2.846, 11.246], [0.471, 6.098, 8.223], [5.406, 4.474, 11.18], [2.465, 6.107, 11.18], [3.413, 4.483, 8.223], [2.554, 9.923, 16.232], [5.496, 0.658, 16.232], [3.483, 7.74, 17.768], [3.399, 1.108, 18.104], [0.457, 9.473, 18.104], [2.552, 6.126, 16.218], [2.516, 2.682, 17.328], [4.657, 9.498, 14.374], [1.621, 7.735, 14.673], [1.715, 1.083, 14.374], [2.591, 2.676, 15.122], [4.563, 2.846, 14.673], [5.532, 7.905, 15.122], [5.458, 7.899, 17.328], [5.494, 4.455, 16.218], [0.542, 2.841, 17.768], [4.497, 6.107, 14.739], [3.549, 4.483, 17.696], [0.607, 6.098, 17.696], [1.555, 4.474, 14.739]], "layer": [0, 0, 0, 0, 0, 0, 0, 0, 0, 0, 0, 0, 0, 0, 0, 0, 0, 0, 0, 0, 1, 1, 1, 1, 1, 1, 1, 1, 1, 1, 1, 1, 1, 1, 1, 1, 1, 1, 1, 1], "moments_muB": [0.0, 0.0, 0.0, 0.0, 0.0, 2.81, -0.01, 0.0, 0.0, 0.0, -0.01, 0.0, 0.01, 0.01, -2.81, 0.0, 0.0, 0.0, 0.0, 0.0, 0.0, 0.0, 0.0, 0.0, 0.0, 2.81, -0.01, 0.0, 0.0, 0.0, -0.01, 0.0, 0.01, 0.01, -2.81, 0.0, 0.0, 0.0, 0.0, 0.0]}, "notes_on_the_results": {"warnings": ["The band gaps are those of this static order of the spins, and the bilayer's can depend strongly on the order between its layers. r²SCAN and HSE06 can give ordered moments, and with them a gap, to a crystal that is really a metal."]}, "run_times": ["r²SCAN+rVV10 single points, 2 runs (20 atoms): 17 to 32 s each on 16 vCPUs (AMD EPYC).", "r²SCAN+rVV10 relaxation of the lattice in the DFT code, 2 runs (40 atoms): 698 to 742 s each on 32 vCPUs (Intel Xeon).", "r²SCAN+rVV10 relaxation, 3 runs (20 to 40 atoms): 52 to 177 s each on 32 vCPUs (AMD EPYC, Intel Xeon).", "r²SCAN+rVV10 single points, 90 runs (40 atoms): 26 to 175 s each on 32 vCPUs (AMD EPYC, Intel Xeon).", "r²SCAN+rVV10 and HSE06 band edges (20 atoms): 151 s on 32 vCPUs (Intel Xeon).", "r²SCAN+rVV10 and HSE06 band edges (40 atoms): 102 s on 60 vCPUs (AMD EPYC)."]}